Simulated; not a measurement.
{"formula": "Gd2YN3", "space_group": "P-3m1", "property": "orbital make-up of the electronic states", "method": {"name": "r²SCAN, with Löwdin's projections of the states", "program": "our DFT code", "known_error": "In our tests on 61 crystals, our DFT code and VASP agreed within 0.05 eV on a centre and 1 point on a share nine times in ten, but another choice of orbitals often changes a share by 10 to 60% of itself, and typically moves a centre by 0.1 eV, or by 0.3 for an early metal's d and 0.7 for a metal's p."}, "notes": ["Our DFT code projects the states on free atoms' orbitals, made orthogonal by Löwdin's method, and our own script averages over energy, so counts and shares are approximate.", "A shell's centre is the mean energy of the middle 80% of its filled states, over all its element's atoms, and its marks are the means around their 10% and 90% points. Its count includes its share of the bonds, so a formally empty shell has one too.", "What a shell has below the lowest energy that is counted, as in the 2s bands of N, O and F, is left out, so its count can be short.", "r²SCAN puts Gd's filled 4f states about 3 eV too high, and its empty ones too low.", "Energies are from the Fermi level, and states are counted down to −12 eV. A shell may have gaps between its marks, so its centre is a mean and needn't be a level. Weight in a distant band can pull a mark far out, and the centre too.", "Densities of states are of both spins, and are converged to about 5%, except beside narrow peaks and in dips. Those at the Fermi level are averaged over about 0.1 eV, so beside a steep edge they take in its tail.", "The rest of the states lies in shells that aren't named, such as most elements' outer s, or in no orbital, as between the atoms. Most metals' empty p shells aren't projected on, so their neighbours' counts and shares take in part of that weight.", "The d shells of Gd and Y are wide enough to take in part of the neighbours' states, so their weight in the filled states and at the Fermi level can be too high.", "These states are calculated without spin–orbit coupling, which would split Gd 4f.", "The remaining notes are on the crystal's structure and ground state.", "r²SCAN can choose the wrong magnetic order in a metal."], "caution": "The crystal's structure or ground state is in some doubt; see the notes after the results.", "structure": {"cell": {"a": 3.499, "c": 8.574}, "sites": [["Gd", "2d", "1/3", "2/3", 0.3319], ["Y", "1a", 0, 0, 0], ["N", "1b", 0, 0, 0.5], ["N", "2d", "1/3", "2/3", 0.8361]], "relaxed_in": "r²SCAN", "starting_structure": "a calculated one from the Open Quantum Materials Database"}, "values": {"filled_shells": {"Gd 5d": {"electrons_per_atom": 1.4, "centre_eV": -2.23, "lower_mark_eV": -3.6, "upper_mark_eV": -1.3}, "Gd 4f": {"electrons_per_atom": 7.0, "centre_eV": -3.69, "lower_mark_eV": -3.9, "upper_mark_eV": -3.4}, "Y 4d": {"electrons_per_atom": 1.4, "centre_eV": -2.21, "lower_mark_eV": -3.5, "upper_mark_eV": -1.3}, "N 2p": {"electrons_per_atom": 4.1, "centre_eV": -2.05, "lower_mark_eV": -3.4, "upper_mark_eV": -1.1}}, "states_at_the_fermi_level_per_eV_per_atom": 0.016, "mean_states_per_eV_per_atom_in_ranges_from_the_fermi_level": {"−1.5 to 0 eV": 0.43, "−0.3 to 0 eV": 0.027, "0 to 0.3 eV": 0.011, "0 to 1.5 eV": 0.071}, "shares_at_the_fermi_level_percent": {"N 2p": 67, "Gd 5d": 18, "Y 4d": 8, "Gd 4f": 5, "the rest": 2}, "states_at_the_fermi_level_per_eV_per_atom_of_its_element": {"Gd 5d": 0.009, "Gd 4f": 0.002, "Y 4d": 0.007, "N 2p": 0.021}}, "ground_state": {"method": "r²SCAN", "program": "our DFT code", "energy_above_hull_meV_per_atom": 3, "magnetic_order": "ferromagnetic", "kind_of_order_is_decided_in_this_method": false}, "notes_on_the_results": {"notes": ["Within 1.5 eV of the Fermi level the density of states, per eV and atom and averaged over about 0.1 eV, is highest (1.47) at the lower end of that range. Within 1.5 eV of the Fermi level it is lowest (0.009) at +0.10 eV.", "The remaining notes are on the crystal's structure and ground state.", "The magnetic order is undecided, since the lowest states are too close to rank with confidence.", "The gap depends on the order: in r²SCAN and on the same k-points, another state, with opposed spins and no net moment, has a gap of 0.27 eV.", "The ground state's bands, in r²SCAN, touch or overlap only slightly, and that functional can close a real gap."]}, "run_times": {"this_property": ["Our DFT code, r²SCAN single point with density of states (6 atoms, 576 k-points, 3,872-point k-mesh for the density of states, spin-polarised): 26 s on 16 vCPUs (AMD EPYC)."]}}